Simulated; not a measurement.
{"formula": "Mg4TeSe2S", "space_group": "P-4m2", "property": "Bader charges", "method": {"name": "r²SCAN+rVV10, with Bader's analysis of the density", "program": "our DFT code", "known_error": "In our tests on over 100 crystals, our DFT code's and VASP's mean charges of an element differed by 0.01 e in the median, and by about 0.3 e at most, in perchlorates, where our DFT code's match a calculation with all the electrons."}, "notes": ["A Bader charge is not an oxidation state: in a salt it's usually smaller, and in an alloy it also counts how the atoms share the space.", "Our own script averages the atoms' charges, and gives any maximum of the density on a bond between two like atoms of a non-metal or metalloid to those atoms.", "The values leave out spin–orbit coupling.", "The remaining notes are on the crystal's structure and ground state.", "The gap in r²SCAN+rVV10 is typically 20 to 30% too narrow, by our tests."], "structure": {"cell": {"a": 4.259, "c": 11.794}, "sites": [["Mg", "2g", 0, 0.5, 0.1467], ["Mg", "2g", 0, 0.5, 0.6077], ["Te", "1a", 0, 0, 0], ["Se", "2f", 0.5, 0.5, 0.2702], ["S", "1d", 0, 0, 0.5]], "relaxed_in": "r²SCAN+rVV10", "starting_structure": "a calculated one, made by putting other elements into a structure from the Materials Project or the Crystallography Open Database and relaxing it with the learned potential PET-OMat"}, "values": {"mean_charges_e": {"Mg": 1.65, "Te": -1.6, "Se": -1.65, "S": -1.69}, "mean_basin_volumes_Å3": {"Mg": 6.9, "Te": 55.0, "Se": 45.6, "S": 40.3}}, "ground_state": {"method": "r²SCAN+rVV10", "program": "our DFT code", "energy_above_hull_meV_per_atom": 48, "magnetic_order": "none"}, "run_times": {"this_property": ["Our DFT code, r²SCAN+rVV10 single point with Bader charges (8 atoms, 196 k-points): 13 s on 4 vCPUs (AMD EPYC)."]}}